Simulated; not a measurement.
{"title": "Selective deposition: a molecule's loss from a full layer of BuPO₃H₂ [butylphosphonic acid] on amorphous Al₂O₃ with 7.2 OH per nm², by H₂O [water]", "notation": "A star marks what is bound to the surface. Where an atom or a bond is called the face's, it may be the layer's.", "scope": "Only a few sorts of loss were searched, and “the by-product” is whatever leaves the layer. No other isomer of what leaves was searched.", "series": [{"series": "Selective deposition: a molecule's loss from a layer of BuPO₃H₂ [butylphosphonic acid] on each surface, by H₂O [water]", "what_changes": "the surface"}, {"series": "Selective deposition: a molecule's loss from a layer of each inhibitor on amorphous Al₂O₃ with 7.2 OH per nm², by H₂O [water]", "what_changes": "the inhibitor"}, {"series": "Selective deposition: a molecule's loss from a layer of BuPO₃H₂ [butylphosphonic acid] on amorphous Al₂O₃ with 7.2 OH per nm², by each co-reactant", "what_changes": "the co-reactant"}], "method": {"slab": "The slab was cut from a glass that the learned potential PET-MAD-S 1.6 quenched from the melt, and that r²SCAN+rVV10 relaxed to zero stress. Its lower part is held, and carries three split water molecules. That potential placed the water, and annealed the slab, and r²SCAN+rVV10 then chose among several forms. It carries a layer of PC₄H₁₀O₃ from BuPO₃H₂, held by O–Al bonds, in place of some of the face's OH (BuPO₃H₂ + OH* → PC₄H₁₀O₃* + H₂O), with 6 in the cell, or 5.4 per nm². Learned potentials proposed that packing, and it's full by our own criterion. For each sort of loss up to three molecules were tried, from the half that the potential finds better held (or the nearest pairs, for a disulfide), and the easiest is given. A weaker one may go sooner, and the last ones later. For this record DFT relaxed all but the 52 held atoms of the slab's 207 (Al₃₆P₆C₂₄H₆₈O₇₃), in a periodic cell of 10.36 by 10.70 Å at 90° (1.11 nm²) that is 35 Å high.", "dft": "Plane-wave PAW DFT, with a cutoff of 540 eV (around which the plane waves fade out), the Γ point alone, Gaussian smearing of 0.01 eV and a dipole correction. Each gas is one molecule in a box, at the same cutoff. Structures were converged on r²SCAN+rVV10's own forces, to 0.03 eV/Å unless a doubt says otherwise, by our optimiser, in which a learned potential only chooses the next point. Each energy is then a single point with a search for lower electronic states, magnetic ones included. The values in HSE06-D3(BJ), optB88-vdW, rev-vdW-DF2 and ωB97M-V are such single points on r²SCAN+rVV10's structures, and not those methods' own minima or saddles.", "search_for_poses": "The bound state is the lowest unreacted one that the searches for reactions met, so only places near the reacting sites were tried.", "search_for_reactions": "The sorts of reaction were chosen by rule, from the molecule's groups and the face's sites. Each was searched with the potential PET-MAD (PET-MAD-S 1.6, learned from r²SCAN without spin), with D3(BJ) added, from many docked starts at a few sites of each kind, by climbing from half-made bonds and by driving them. DFT followed the likeliest paths of the likeliest sorts, going by their tops and by how firmly their products are held. A product is its own path's, where one was joined, and a lower one may lie at another site. A saddle has a negative curvature in DFT, and was followed down on both sides. No barrier was searched for between the gas, the bound state and a path's own start. A lower path, or another reaction altogether, may exist.", "warnings": "The optimiser's points go through the program's interface for dynamics, which can warn of a trajectory's energy whenever the search jumps to an unrelated structure. A real change of electronic state at a given structure shows against its single point, and is then listed as a doubt.", "states": "All of these are r²SCAN+rVV10's, unless a key names another method. An atom's number is its place in the cell, and a bonded neighbour is any atom within about 1.3 times the sum of the covalent radii, which at a saddle can be a mere contact. An imaginary wavenumber is from DFT's curvature along a direction that the optimiser's model gave, so its size is a lower limit. A slab's gap and edges are those of the whole thin slab at its k-points, surface states and underside included, so they aren't the material's own. Where a molecule has no bound empty level, its LUMO is a state of its box. The dipole is the whole cell's, and is positive where its positive end is on top. Lists of vibrations hold the other atoms still, and so can give a smaller imaginary one. Positions are those of the molecule and the atoms that hold it, with the vacuum along +z."}, "known_errors": ["This method's transition states missed our check against measurements: r²SCAN+rVV10 put 18 of 19, mostly of small molecules on silicon and metals, lower against the gas than experiments do, and was off by 0.38 eV on average (76% of their mean size, or 3.7 decades in a rate at 250 °C), and rev-vdW-DF2 by 0.30 eV (59%). A second check judged r²SCAN+rVV10's mean errors by pass marks that we fixed beforehand. Its measurements are mostly of small molecules, and its desorptions mostly of weakly bound ones, near 200 K. The 55 free-energy barriers to desorption from metals were 22% off, mostly too high, which passes, but is no better than guessing one value for all (rev-vdW-DF2 was 30% off, mostly too low, and misses). Without Au and Ag r²SCAN+rVV10's error is 32%, which would miss. The 31 on bare oxides and graphite were 18% off, which passes (rev-vdW-DF2 was 29% off, and misses). The 20 prefactors of desorption were 1.5 decades off, mostly too high, which only just passes, but is no better than guessing one value for all. The 16 free-energy barriers to a first reaction on metals were 26% off, mostly too low, which misses (rev-vdW-DF2 was 26% off, mostly too low, and misses). The 14 free-energy barriers to a layer's decomposition on metals were 51% off, mostly too high, which misses, and is no better than guessing one value for all (rev-vdW-DF2 was 50% off, and misses). The worst was four times too high, in a perfect layer that left its fragments no free site, and 3 more layers gave no value. The 10 chances that a precursor reacts at a collision were 4.2 decades off, too high in 8, which misses, and is no better than guessing one value for all (rev-vdW-DF2 was 4.0 decades off, too high in 8, and misses). About half of those references are our estimates from the dose that saturates a face, whereas the calculation is for its best site. The 12 chances that H₂ or CH₄ reacts at a collision with a metal were 1.6 decades off, too high in 12, which passes (rev-vdW-DF2 was 1.0 decades off, too high in 10, and passes). The 43 full layers' densities were 27% off, which misses. On metals the outcome was right for 42 of 43 molecules that react on heating, and 18 of 27 that leave whole, which misses. Another 5 of its slowest cases hadn't ended. No rate was checked for a precursor of Mo, Ru or Hf, on a native oxide, or for any precursor on a layer.", "Outside the rates, energies are electronic ones, extrapolated to no smearing, with no zero-point, thermal or entropy terms and no spin–orbit coupling. They hold for this slab and coverage, and the slab's size wasn't varied for this case.", "The layer is one small, perfect patch, and its neighbours' rearranging adds noise to every energy. A molecule beside a gap, a step or an earlier loss may go much sooner. One that has made further bonds to the face or to its neighbours, which this layer leaves out, may go much later.", "These are calculated steps on ideal slabs, and no forecast of whether or where a film grows, even where the methods agree. A rule that we built on such steps called 22 of 50 published cases of selective deposition rightly (44%), where always saying “no selectivity” gets 25.", "The Al₂O₃ slab isn't in its lowest form. The values here count from the slab as it was prepared, unless they say otherwise."], "doubts": ["This is one patch of 1.1 nm² of one glass, whose sites differ from each other and from other patches'.", "Some of these results are doubtful; see the notes after them."], "binding": {"reference": "The binding counts from another form of the surface, 0.29 eV below the prepared one in r²SCAN+rVV10, which was met in this search, so that the surface's own rearrangement isn't taken for binding. “The surface alone” below is that form, whose levels and dipole can differ from the prepared one's.", "value": {"quantity": "adsorption energy, which is negative where it binds. With its sign turned it's the barrier to desorption, if none lies in the way of adsorption", "eV": {"r²SCAN+rVV10": -0.44, "HSE06-D3(BJ)": -0.35, "optB88-vdW": -0.37, "rev-vdW-DF2": -0.3, "ωB97M-V": -0.43}, "agreement": "The slab's 5 methods with dispersion agree on the sign, and span 0.14 eV, or 32% of r²SCAN+rVV10's value."}, "held_by": "1 hydrogen bond between its H and the face's O", "shortest_distances_Å": {"its H to the face's O": 1.75}, "states": {"the surface alone": {"bonded_neighbours_Å": {"O142": "P140 1.50", "H187": "C175 1.09"}, "bader_charges_e": {"O142": -1.53, "H187": 0.04}, "gap_eV": {"r²SCAN+rVV10": 4.73, "HSE06-D3(BJ)": 5.78}, "band_edges_from_the_vacuum_eV": {"r²SCAN+rVV10": {"highest_filled": -6.43, "lowest_empty": -1.7}, "HSE06-D3(BJ)": {"highest_filled": -7.27, "lowest_empty": -1.48}}, "dipole_e_Å": -0.01}, "the free molecule": {"bonded_neighbours_Å": {"O208": "H209 0.96, H210 0.96", "H209": "O208 0.96"}, "bader_charges_e": {"O208": -1.13, "H209": 0.57}, "homo_lumo_gap_eV": {"r²SCAN+rVV10": 7.22, "HSE06-D3(BJ)": 7.97}}, "the bound molecule": {"bonded_neighbours_Å": {"O142": "P140 1.50", "H187": "C175 1.09", "O208": "H210 0.96, H209 0.98", "H209": "O208 0.98"}, "bader_charges_e": {"O142": -1.53, "H187": 0.12, "O208": -1.21, "H209": 0.63, "sum over the atoms from the gas": -0.01}, "gap_eV": {"r²SCAN+rVV10": 4.72, "HSE06-D3(BJ)": 5.78}, "dipole_e_Å": -0.09}}, "vibrations": {"method": "r²SCAN+rVV10, harmonic, with imaginary wavenumbers written as negative", "moving_atoms": "H4O2", "zero_point_energy_less_the_reactants_eV": 0.1, "wavenumbers_per_cm": [3864, 3425, 2961, 2929, 1652, 1226, 1173, 1113, 1106, 938, 735, 400, 381, 332, 232, 209, 164, 151]}, "positions_Å": "P140 8.33 6.54 17.32; O142 9.12 5.34 17.77; C175 7.40 1.16 18.98; H187 7.93 2.09 19.22; O208 9.10 3.65 19.90; H209 9.01 4.23 19.12; H210 10.05 3.62 20.04"}, "reactions": [{"sort": "the group's replacement by the co-reactant", "equation": "C₄H₁₀O₃P* + H₂O → BuPO₃H₂ + OH*", "outcome": "DFT joined no sound path from the reactants to the product. A further search near the proposed top found a saddle.", "doubts": ["Some of these results are doubtful; see the notes after them."], "reference": "Its energies count from another form of the surface, 0.29 eV below the prepared one in r²SCAN+rVV10.", "values": [{"quantity": "barrier, from the bound molecule to the highest saddle", "eV": {"r²SCAN+rVV10": 0.98, "HSE06-D3(BJ)": 1.03, "optB88-vdW": 0.91, "rev-vdW-DF2": 0.84, "ωB97M-V": 1.14}, "agreement": "The slab's 5 methods with dispersion span 0.30 eV, or 31% of r²SCAN+rVV10's value."}, {"quantity": "energy of the highest saddle, from the reactants apart", "eV": {"r²SCAN+rVV10": 0.54, "HSE06-D3(BJ)": 0.69, "optB88-vdW": 0.54, "rev-vdW-DF2": 0.54, "ωB97M-V": 0.71}, "agreement": "The slab's 5 methods with dispersion agree on the sign, and span 0.17 eV, or 31% of r²SCAN+rVV10's value."}, {"quantity": "reaction energy with the by-product in the gas, from the reactants apart", "eV": {"r²SCAN+rVV10": 1.48, "HSE06-D3(BJ)": 1.54, "optB88-vdW": 1.54, "rev-vdW-DF2": 1.3, "ωB97M-V": 1.62}, "agreement": "The slab's 5 methods with dispersion agree on the sign, and span 0.32 eV, or 22% of r²SCAN+rVV10's value."}], "states": [{"state": "the saddle", "lengths_Å": {"H209–O197": 1.4, "O208–Al78": 1.8, "O208–H209": 1.06, "O195–Al87": 1.79, "O197–Al78": 2.38}, "imaginary_wavenumber_per_cm": 144, "bonded_neighbours_Å": {"Al78": "O61 1.72, O208 1.80, O46 1.82, O74 1.82, O197 2.38", "Al87": "O195 1.79, O179 1.81, O143 1.82, O125 1.92, O79 2.04", "O195": "P194 1.52, Al87 1.79", "O197": "P194 1.51, Al78 2.38", "O208": "H210 0.98, H209 1.06, Al78 1.80", "H209": "O208 1.06"}, "bader_charges_e": {"Al78": 2.59, "Al87": 2.63, "O195": -1.64, "O197": -1.54, "O208": -1.4, "H209": 0.65}, "gap_eV": {"r²SCAN+rVV10": 4.6, "HSE06-D3(BJ)": 5.63}, "dipole_e_Å": -0.1}, {"state": "the surface after the step", "is": "a minimum", "lengths_Å": {"H209–O88": 1.01, "O208–Al87": 1.78, "O208–H209": 3.48}, "bonded_neighbours_Å": {"Al87": "O208 1.78, O179 1.83, O195 1.84, O143 1.87, O79 1.94", "O88": "H209 1.01, Al73 1.74, Al54 1.95", "O208": "H210 0.96, Al87 1.78", "H209": "O88 1.01"}, "bader_charges_e": {"Al87": 2.61, "O88": -1.55, "O208": -1.4, "H209": 0.64}, "gap_eV": {"r²SCAN+rVV10": 3.79, "HSE06-D3(BJ)": 4.87}, "band_edges_from_the_vacuum_eV": {"r²SCAN+rVV10": {"highest_filled": -5.63, "lowest_empty": -1.84}, "HSE06-D3(BJ)": {"highest_filled": -6.5, "lowest_empty": -1.63}}, "dipole_e_Å": -0.09}], "vibrations_at_its_top": {"method": "r²SCAN+rVV10, harmonic, with imaginary wavenumbers written as negative", "note": "The whole molecule that moves in these is another of the layer's. Of the one that reacts, only the atoms at or beside its changing bonds move.", "moving_atoms": "C4H14AlO9P2", "zero_point_energy_less_the_reactants_eV": 0.07}, "positions_Å": {"the surface after the step": "O46 2.46 5.62 12.60; O61 0.41 5.49 14.58; O74 3.34 6.63 14.88; Al78 2.11 5.36 14.32; O79 5.69 4.66 15.06; Al87 6.03 4.52 16.96; O88 8.56 4.09 15.54; O143 6.88 6.17 16.79; O179 6.40 2.73 16.82; P194 2.97 3.79 16.68; O195 4.20 4.62 17.15; O197 2.77 3.97 15.15; O208 6.28 4.52 18.72; H209 8.86 4.57 16.39; H210 7.19 4.71 18.99"}, "notes_on_the_results": {"doubts": ["The search met a form of the surface 0.29 eV below the one that it began from, and energies count from the lower. A state that doesn't share that form may be too high by about as much.", "The energies include that."]}}], "rates": {"about": "Rates are by transition-state theory, from each named method's energies on r²SCAN+rVV10's structures, with a value for each temperature. The spread is the range of the methods' logarithms. rev-vdW-DF2 and optB88-vdW are close kin, so their agreement shows little. Gases are ideal, with their translation, rigid rotation, symmetry number and spin. Calculated vibrations are r²SCAN+rVV10's harmonic ones, of the whole molecule and of the surface's light atoms that it engages. A small imaginary one counts as real, and any under 50 cm⁻¹ is raised to that. Every site is taken to cover 0.2 nm², to match the calculated one, to ignore its neighbours and to trap each molecule that strikes it while it's empty. Desorption follows from that by detailed balance. “At once” marks a constant over kT/h, about 10¹³ s⁻¹, where this theory fails and no spread is given. A reaction's rate is how fast an unreacted site is converted for good, if that were its only reaction. A layer's group that leaves as a molecule counts as lost only once it's in the gas. The rate includes the wait for a molecule, so it can't exceed the collisions, and methods that all reach that limit may still differ on the barrier. Tunnelling, other conformers and a weakly bound molecule's free gliding are left out, so the spread isn't the whole error. These are single steps on an ideal face, and not rates of growth.", "celsius": [150, 250, 350, 450], "gas_pressure_Pa": 10, "log10_collisions_with_a_site_per_second": [4.8, 4.7, 4.7, 4.7], "the_whole_molecule": {"vibrations": "calculated", "entropy_of_adsorption_J_per_mol_K_at_250_C_and_1_bar": -141, "desorption": {"log10_prefactor_per_second_at_250_C": 15.9, "arrhenius_activation_energy_eV_at_250_C": {"r²SCAN+rVV10": 0.32, "ωB97M-V": 0.32}, "log10_rate_constant_per_second": {"r²SCAN+rVV10": [12.0, 12.7, "at once", "at once"], "rev-vdW-DF2": ["at once", "at once", "at once", "at once"], "optB88-vdW": [12.8, "at once", "at once", "at once"], "HSE06-D3(BJ)": ["at once", "at once", "at once", "at once"], "ωB97M-V": [12.1, 12.8, "at once", "at once"]}}, "log10_share_of_sites_taken_if_it_did_not_react": {"r²SCAN+rVV10": [-7.2, -8.0, -8.5, -8.9], "rev-vdW-DF2": [-8.8, -9.3, -9.7, -9.9], "optB88-vdW": [-8.1, -8.7, -9.1, -9.4], "HSE06-D3(BJ)": [-8.3, -8.9, -9.3, -9.6], "ωB97M-V": [-7.3, -8.1, -8.6, -9.0], "spread": [1.6, 1.3, 1.2, 1.0]}}, "reactions": [{"equation": "C₄H₁₀O₃P* + H₂O → BuPO₃H₂ + OH*", "vibrations": "calculated", "over_its_transition_state_from_the_bound_molecule": {"log10_prefactor_per_second_at_250_C": 11.2, "arrhenius_activation_energy_eV_at_250_C": {"r²SCAN+rVV10": 0.91, "rev-vdW-DF2": 0.76, "optB88-vdW": 0.84, "HSE06-D3(BJ)": 0.96, "ωB97M-V": 1.07}, "log10_rate_constant_per_second": {"r²SCAN+rVV10": [0.4, 2.5, 3.9, 4.9], "rev-vdW-DF2": [2.1, 3.9, 5.0, 5.9], "optB88-vdW": [1.3, 3.2, 4.5, 5.4], "HSE06-D3(BJ)": [-0.2, 2.0, 3.5, 4.6], "ωB97M-V": [-1.5, 1.0, 2.6, 3.8], "spread": [3.6, 2.9, 2.4, 2.1]}}, "log10_chance_that_a_colliding_molecule_reacts_before_it_leaves": {"r²SCAN+rVV10": [-13.9, -10.7, -9.4, -8.7], "rev-vdW-DF2": [-11.9, -10.2, -9.3, -8.6], "optB88-vdW": [-14.6, -11.1, -9.4, -8.7], "HSE06-D3(BJ)": [-14.6, -11.7, -10.5, -9.7], "ωB97M-V": [-15.5, -12.1, -10.7, -9.8], "spread": [3.6, 1.9, 1.4, 1.2]}, "log10_rate_per_site_per_second": {"r²SCAN+rVV10": [-9.2, -6.0, -4.7, -4.0], "rev-vdW-DF2": [-7.2, -5.5, -4.6, -4.0], "optB88-vdW": [-9.8, -6.4, -4.7, -4.0], "HSE06-D3(BJ)": [-9.9, -7.0, -5.8, -5.0], "ωB97M-V": [-10.8, -7.4, -6.0, -5.2], "spread": [3.6, 1.9, 1.4, 1.2]}}]}, "notes_on_the_results": {"doubts": ["The layer is crowded, in that its weakest molecule gains 0.4 eV less than a lone one in r²SCAN+rVV10. Any one molecule's loss can relieve that, so a fast loss may only thin the layer."]}, "run_times": ["r²SCAN+rVV10 relaxation, with the learned potential PET-MAD choosing the steps, 6 runs (191 to 210 atoms): 46 to 132 s each on 16 vCPUs (AMD EPYC, Intel Xeon).", "r²SCAN+rVV10 single point, with a search for lower electronic states, 7 runs (191 to 210 atoms): 57 to 116 s each on 16 vCPUs (AMD EPYC, Intel Xeon).", "r²SCAN+rVV10 relaxation of a molecule in the DFT code, with the learned potential PET-MAD choosing the steps, 2 runs (3 to 19 atoms): 14 to 129 s each on 8 vCPUs (AMD EPYC, Intel Xeon).", "r²SCAN+rVV10 single point of a molecule in the DFT code, with a search for lower electronic states, 2 runs (3 to 19 atoms): 15 to 31 s each on 8 vCPUs (AMD EPYC).", "search for the step's paths with the learned potential PET-MAD and D3(BJ) (210 atoms): 15,432 s on 32 vCPUs (AMD EPYC).", "r²SCAN+rVV10 search for saddles and their ends in the DFT code, with the learned potential PET-MAD choosing the steps (210 atoms): 3,720 s on 16 vCPUs (AMD EPYC).", "search for the lowest product with the learned potential PET-MAD and D3(BJ) (210 atoms): 1,198 s on 32 vCPUs (AMD EPYC).", "r²SCAN+rVV10 search near a path's top in the DFT code, with the learned potential PET-MAD choosing the steps (210 atoms): 523 s on 16 vCPUs (Intel Xeon).", "rev-vdW-DF2 single point, with a search for lower electronic states, 4 runs (191 to 210 atoms): 45 to 115 s each on 16 vCPUs (AMD EPYC, Intel Xeon).", "optB88-vdW single point, with a search for lower electronic states, 4 runs (191 to 210 atoms): 41 to 87 s each on 16 vCPUs (AMD EPYC).", "HSE06-D3(BJ) single point, with a search for lower electronic states, 3 runs (207 to 210 atoms): 343 to 579 s each on 16 vCPUs (Intel Xeon).", "ωB97M-V single point, with a search for lower electronic states, 3 runs (207 to 210 atoms): 642 to 787 s each on 16 vCPUs (AMD EPYC, Intel Xeon).", "anneals by molecular dynamics, and relaxations with a learned potential, and not DFT (191 atoms): 64 s on one shared H100.", "rev-vdW-DF2 single point of a molecule in the DFT code, with a search for lower electronic states, 2 runs (3 to 19 atoms): 9 to 27 s each on 8 vCPUs (AMD EPYC, Intel Xeon).", "optB88-vdW single point of a molecule in the DFT code, with a search for lower electronic states, 2 runs (3 to 19 atoms): 16 to 48 s each on 8 vCPUs (AMD EPYC).", "HSE06-D3(BJ) single point of a molecule in the DFT code, with a search for lower electronic states (3 atoms): 10 s on 8 vCPUs (AMD EPYC).", "ωB97M-V single point of a molecule in the DFT code, with a search for lower electronic states (3 atoms): 44 s on 8 vCPUs (AMD EPYC).", "HSE06-D3(BJ) single point of a molecule in the DFT code, with a search for lower electronic states (19 atoms): 9 s on one H200.", "ωB97M-V single point of a molecule in the DFT code, with a search for lower electronic states (19 atoms): 15 s on one H200.", "HSE06-D3(BJ) single point, with a search for lower electronic states (191 atoms): 14 s on one H200.", "ωB97M-V single point, with a search for lower electronic states (191 atoms): 26 s on one H200.", "r²SCAN+rVV10 force constants by finite differences in the DFT code, 10 runs (191 to 210 atoms): 262 to 1,083 s each on 16 vCPUs (AMD EPYC, Intel Xeon).", "r²SCAN+rVV10 force constants by finite differences in the DFT code, 2 runs (3 to 19 atoms): 57 to 1,522 s each on 8 vCPUs (AMD EPYC, Intel Xeon)."]}